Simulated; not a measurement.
{"formula": "InAl7N8", "space_group": "Cm", "property": "vacancy", "of": {"defect": "Al vacancy", "site": ["Al", "4b", 0.3372, 0.2498, 0.1753], "charge": 0}, "method": {"name": "r²SCAN supercell, relaxed in a fixed cell", "program": "dft", "known_error": "In 25 pure metals the vacancy's energy was 0.3 eV from the measured one on average and up to 1.1 eV off, and five vacancies other than O's in compounds with a gap were 0.2 to 1.1 eV too low; no alloy or metallic compound was checked, and of magnetic compounds only two oxides, whose O vacancies were 0.3 and 0.9 eV too high."}, "notes": ["It is in a supercell of 96 atoms that repeats every 10.2 Å.", "In the compound the chemical potential of Al is at most its element's, and wherever it is lower, the vacancy costs less by as much.", "Only the neutral defect was calculated, though in a crystal with a gap a charged one may cost less.", "An element's sites are numbered in the order in which the structure lists them.", "The remaining notes are on the crystal's structure and ground state.", "The gap in r²SCAN is typically 20 to 30% too narrow, by our tests."], "caution": "Some of these results are doubtful; see the notes after them.", "structure": {"cell": {"a": 10.17, "b": 6.314, "c": 7.463, "beta": 132.77}, "sites": [["In", "2a", 0, 0, 0], ["Al", "2a", 0.0872, 0, 0.6678], ["Al", "2a", 0.5007, 0, 0.0077], ["Al", "2a", 0.5767, 0, 0.6676], ["Al", "4b", 0.2497, 0.2528, 0.5039], ["Al", "4b", 0.3372, 0.2498, 0.1753], ["N", "2a", 0.2086, 0, 0.0022], ["N", "2a", 0.277, 0, 0.6696], ["N", "2a", 0.6919, 0, 0.0059], ["N", "2a", 0.7505, 0, 0.6437], ["N", "4b", 0.0273, 0.2674, 0.1858], ["N", "4b", 0.4389, 0.2528, 0.5055]], "relaxed_in": "r²SCAN", "starting_structure": "an ordered model of a disordered alloy, made by putting other elements into a structure from the Materials Project or the Crystallography Open Database and relaxing it with the learned potential PET-OMat"}, "values": {"formation_energy_with_its_atom_put_in_its_element_eV": 9.27, "the_same_with_no_atom_moved_eV": 10.21, "element_as": "fcc Al (space group Fm-3m)", "change_of_net_moment_muB": 3.0}, "ground_state": {"method": "r²SCAN", "program": "dft", "energy_above_hull_meV_per_atom": 46, "magnetic_order": "none"}, "notes_on_the_results": {"notes": ["Of the sites that DFT relaxed, the cheapest is Al5.", "Relaxing moves the nearest atoms: 4 N by 0.16 to 0.32 Å outwards.", "The crystal's gap in r²SCAN is 3.78 eV, and the vacancy leaves 1.0 electrons in it, about 0.3 eV above the valence band, and 3.0 empty states in it, about 1.3 eV above the valence band.", "Many real oxides, nitrides and halides trap a hole on one or two anions beside a cation's vacancy, and a functional without exact exchange tends to spread it. So such a vacancy's empty levels may lie much deeper in the gap, and nothing here shows that it is a shallow acceptor.", "A learned potential (PET-OMat) gave DFT its first guesses. It also pushed the atoms around this vacancy to look for other minima, and found two low ones. None of those led DFT to a clearly lower form. From the undistorted crystal, DFT reached the same energy. 12 further starting structures for DFT, on three of the sites, had a new bond between two of the vacancy's anions. Those gave no clearly lower form. Also relaxed: Al2 from its first guess, 0.03 eV higher (its largest move is N's 0.32 Å and its highest filled level lies about 0.5 eV above the valence band); Al1 from its first guess, 0.04 eV higher (its largest move is N's 0.29 Å and its highest filled level lies about 0.3 eV above the valence band); Al3, 0.09 eV higher (its largest move is N's 0.30 Å and its highest filled level lies about 0.4 eV above the valence band); Al4 from its first guess, 0.21 eV higher; Al2 from a pushed guess, 0.37 eV higher; Al5 from a pushed guess, 0.37 eV higher; Al1 from a pushed guess, 0.40 eV higher; Al2 from another pushed guess, 0.40 eV higher; Al4 from a pushed guess, 0.98 eV higher; Al1 from another pushed guess, 0.98 eV higher; Al5 from another pushed guess, 1.20 eV higher; Al4 from another pushed guess, 1.27 eV higher; and 6 more."]}, "run_times": {"this_property": ["The learned potential PET-OMat, relaxations of a supercell with a vacancy (95 atoms, 5 defect positions): 3.5 min on 16 vCPUs (AMD EPYC).", "r²SCAN relaxation in a fixed cell, 59 runs (6 k-points): from 25 s (96 atoms, 4 steps) to 2.0 min (95 atoms, 21 steps) on 16 vCPUs (AMD EPYC), summing to 52 min.", "r²SCAN single point, 90 runs (95 atoms, spin-polarised): from 24 s (6 k-points) to 2.9 min (3×3×3 k-mesh) on 16 vCPUs, summing to 61 min.", "r²SCAN single point, 2 runs (16 atoms): 5 s (36 k-points) and 13 s (162 k-points) on 4 vCPUs (AMD EPYC).", "Together these used 31 vCPU-hours.", "Its runs, timed or not, include those on the perfect crystal, but not any shared ones behind its element's energy."]}}